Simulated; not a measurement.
{"step": "Mo(cyclo[CCHCHCHCHCH])* → Mo* + cyclo[CCHCHCHCHCH]*", "covered_by": "O*, 15 in the cell, or 13.5 a nm²", "face": "Mo(321)", "about": "Part of a network of reactions for the thermal atomic layer deposition of Mo on itself. The slab was cut from the crystal at rev-vdW-DF2's lattice (a = 3.149 Å), and is 8.2 Å thick, with its lowest 45% of atoms held. It has narrow (110) terraces, between close-packed steps. In rev-vdW-DF2's tests of this slab with Cl, CO and an adatom, a finer k-mesh than the energies' moved an energy of adsorption by up to 0.02 eV (0.9%), a wider cell (where the site was the same) by 0.010 eV (0.5%), and more held layers by 0.007 eV (0.4%), where the percentages are of those energies' mean size.", "method": "Plane-wave PAW DFT in our DFT code. rev-vdW-DF2 made the structures and vibrations, from starts that learned potentials proposed, and r²SCAN+rVV10, optB88-vdW and RPBE are single points on those structures. optB88-vdW is close kin to rev-vdW-DF2, so their agreement shows little. RPBE has no dispersion, so it binds large fragments too weakly, to the slab and to each other. A star marks what is adsorbed. Energies are electronic, with no zero-point energy unless they say so. PET-MAD ran with D3 dispersion. The slab is Mo66, with its lowest 30 atoms held, in a cell of 1.11 nm² by 27.5 Å, with a dipole correction. Its k-mesh is 2×2 shifted for structures and 3×3 for energies, which are extrapolated from a Gaussian smearing of 0.2 eV. Each energy had a search for lower electronic states. rev-vdW-DF2's also tested for a magnet, and the other methods have spin only where it found one. In a bond or a structure the slab's atoms are marked (s) and the layer's (l), and z is from the slab's highest atom under the layer alone. Atoms count as bonded within 1.22 times the sum of their covalent radii plus 0.1 Å, and hollows of different stacking aren't told apart. Wavenumbers are with the slab held still, so by the reduced mass the stretch of a bond to one of its atoms is too low, by up to about half where that atom is much the lighter. The layer is held still too, so the stretch of a heavy atom's bond to one of its light atoms can be several times too low. The layer's copies are spectators, and whatever the equation names is added to them. Every structure has that same count, which stay whole on the slab but are arranged anew, and its energy is taken against the layer alone, as its own search arranged it, which needn't be the lowest way. What is added can squeeze the spectators into the rest of a small cell, which can cost more than on a wide face at this coverage. Only a metal atom that is added, bare or in a complex, may bond to spectators, and not if one of its ligands is their like. Any other bond to one counts as another species, and so as another step. Whether such a layer would form, or last at a process's temperature, isn't tested here. Each reactant and product is at its lowest found, in a cell of its own with the whole layer.", "the_layer_alone_in_rev-vdW-DF2": {"copies_by_their_bonds": {"O to 3 Mo": 7, "O to 4 Mo": 5, "O to 2 Mo": 3}}, "search": "The learned potential PET-MAD began 64 scans, tried tops in 64 further arrangements of the spectators, and refined the lowest. A further search put DFT's top on the clean face among the spectators. DFT tried only the lowest few paths, and a lower one may exist. Moves between sites, of the spectators too, are taken to be faster than the step.", "known_errors": ["Against 15 barriers of small molecules on Ru, Rh, Ir and NiAl, derived from measurements (three are those of functionals that match molecular beams, one of them RPBE), the mean absolute error was 0.41 eV (46% of the mean size) in rev-vdW-DF2, 0.50 (55%) in r²SCAN+rVV10, 0.35 (39%) in optB88-vdW and 0.16 (18%) in RPBE. On average rev-vdW-DF2 put the 7 from the gas 0.56 eV (77%) too low, the 5 splittings on the surface 0.29 eV (31%) too low and the 3 recombinations 0.28 eV (22%) too high. In rev-vdW-DF2, 29 differences between them of over 0.2 eV (0.87 on average) were 58% off, and 86% had the right sign. So rev-vdW-DF2 missed our pass mark (0.2 eV and 25%, with differences under 50% off and 85% right in sign). RPBE met it. Trends between faces are barely tested. No measured case had a halogen, a precursor or a large ligand, or was on Mo or a silicide.", "In all 26 whole reactions that were checked against tabulated enthalpies (of metal halides, carbonyls and RuO₄), all four methods put the way from the gaseous precursor to the film too far uphill, by a mean 1.6 to 1.9 eV a molecule (47% to 57% of the mean size). Their spread doesn't show this error, and how it's shared among the steps is unknown.", "That check is of clean faces. Among spectators only two values were checked, water's binding among O on Ru and CO's barrier to burning among O on Rh (with 0.44 of a layer, against the measured 0.5), and the mean absolute error was 0.18 eV (20% of the mean size) in rev-vdW-DF2, 0.33 (37%) in r²SCAN+rVV10, 0.18 (21%) in optB88-vdW and 0.27 (30%) in RPBE. These are too few for a pass.", "A lower arrangement may exist. A fragment that is no step's reactant has seldom had such a start.", "Of 161 random states and tops on covered faces, a search twice as long from another seed found one lower by over 0.1 eV for 29 (18%), by 1.12 eV at most, and only a higher one for 25. It found one for 1 of the 2 that had none.", "In 14 random cases with no spin in the narrower cells, VASP's r²SCAN+rVV10 gave the saddles' heights over their two ends within 0.008 eV of this program's on average (1.0% of their mean size), and 0.04 eV at worst."], "outcome": "On the lowest proposed path DFT couldn't converge this step's saddle, so the barrier is only an estimate, which may be too high or too low. The top is no stationary point: DFT relaxed it with its reacting coordinates held where PET-MAD's path was highest, and with springs on any other bond within the adsorbate that was about to part. Its distances from the slab were held too, as a first relaxation slid away from that point or was otherwise unsound. ", "top_above_the_reactants_eV": {"clean": {"rev-vdW-DF2": 1.35, "r²SCAN+rVV10": 1.46, "optB88-vdW": 1.43, "RPBE": 1.55}}, "in_rev-vdW-DF2": {"apart": {"Mo(cyclo[CCHCHCHCHCH])*": "Mo to 6 Mo; C to 1 Mo (×2); Mo to a spectator's O (×2)", "Mo*": "Mo to 6 Mo; Mo to a spectator's O (×2)", "cyclo[CCHCHCHCHCH]*": "C to 2 Mo"}, "at_the_top": {"bonds_to_the_slab_Å": {"Mo1–Mo(s)": [2.43, 2.68, 2.76, 2.81, 3.09, 3.11], "C2–Mo(s)": [2.25, 2.52]}, "own_bonds_Å": {"C2–C3": 1.42, "C3–C5": 1.39, "C5–C7": 1.39, "C7–C9": 1.4, "C2–C11": 1.42, "C9–C11": 1.39}, "bader_charge_e": 0.47, "bader_charges_e": {"Mo1": 0.66, "C2": -0.4, "C3": -0.0, "C5": -0.01, "C7": -0.01, "C9": -0.01, "C11": -0.01}, "work_function_eV": {"the_layer_alone": 6.05, "with_it": 5.28}, "wavenumbers_cm-1": "36 62 82 130 142 183 189 204 260 383 417 603 622 674 720 824 924 964 973 984 985 1039 1080 1155 1195 1276 1334 1412 1450 1544 1562 3067 3080 3090 3101 3131", "to_the_nearest_spectators_Å": ["Mo1–O(l) 1.97", "Mo1–O(l) 2.16", "H4–O(l) 2.18"]}}, "notes": ["Mo(cyclo[CCHCHCHCHCH])* is bound differently on the clean face (Mo to 6 Mo; C to 1 Mo (×3); C to 2 Mo (×3)), so the two faces' values are of unlike states."], "doubts": ["Some of these results are doubtful; see the notes after them."], "notes_on_the_results": {"doubts": ["Mo(cyclo[CCHCHCHCHCH])* on the clean face has a ring that lies on the slab, and holds its Mo by only one carbon, so it's well on the way to splitting."]}, "run_times": ["a search for a fragment's layers with the learned potential PET-MAD (92 atoms): 1,956 s on 16 vCPUs (AMD EPYC).", "anneals by molecular dynamics, and relaxations with a learned potential, and not DFT (81 atoms): 141 s on one shared H100.", "relaxations with a learned potential, and not DFT (81 atoms): 2 s on one shared H100.", "rev-vdW-DF2 relaxation of a slab in our DFT code, 5 runs (81 atoms): 82 to 130 s each on 16 vCPUs (AMD EPYC).", "rev-vdW-DF2 single point on a slab in our DFT code, with a search for lower electronic states, 4 runs (81 to 93 atoms): 100 to 917 s each on 16 vCPUs (AMD EPYC, Intel Xeon).", "a search for a fragment's poses with the learned potential PET-MAD (78 atoms): 725 s on 16 vCPUs (Intel Xeon).", "a search for a step's saddles with the learned potential PET-MAD, 3 runs (78 to 93 atoms): 479 to 2,824 s each on 16 vCPUs (AMD EPYC, Intel Xeon).", "a search for a fragment's poses among spectators with the learned potential PET-MAD (93 atoms): 662 s on 16 vCPUs (AMD EPYC).", "rev-vdW-DF2 search for a saddle and its ends in our DFT code, with the learned potential PET-MAD choosing the steps (93 atoms): 2,159 s on 16 vCPUs (Intel Xeon).", "r²SCAN+rVV10 single point on a slab in our DFT code, with a search for lower electronic states, 2 runs (81 to 93 atoms): 209 to 264 s each on 16 vCPUs (AMD EPYC).", "optB88-vdW single point on a slab in our DFT code, with a search for lower electronic states, 2 runs (81 to 93 atoms): 75 to 79 s each on 16 vCPUs (AMD EPYC).", "RPBE single point on a slab in our DFT code, with a search for lower electronic states, 2 runs (81 to 93 atoms): 62 to 74 s each on 16 vCPUs (AMD EPYC, Intel Xeon).", "rev-vdW-DF2 relaxation of a held top in our DFT code, with the learned potential PET-MAD choosing the steps (93 atoms): 133 s on 16 vCPUs (Intel Xeon).", "rev-vdW-DF2 force constants of an adsorbate by finite differences in our DFT code, 2 runs (93 atoms): 1,123 to 1,319 s each on 16 vCPUs (AMD EPYC, Intel Xeon)."]}